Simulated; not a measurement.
{"formula": "Na2PdC2", "space_group": "P-3m1", "property": "refractive index and optical absorption", "method": {"name": "r²SCAN by independent particles, moved to HSE06's gap, without excitons, local fields, phonons or spin–orbit coupling", "program": "dft", "known_error": "In our tests on 54 crystals with direct gaps over 1.2 eV, it missed the refractive index measured below the gap by 3% on average, while Abbe numbers were about a quarter too high, and absorption near the edge was often only half the measured."}, "notes": ["The onsets share the error of HSE06's gap. In our tests on nine compounds of Pd, Pt or Ir without moments, none an oxide, fluoride or chloride, HSE06 missed the measured gap by 0.3 eV on average, either way.", "The remaining notes are on the crystal's structure and ground state.", "In an intermetallic compound, boride, carbide or silicide of a transition metal, the gap in r²SCAN can be too wide as well as too narrow."], "caution": "Some of these results are doubtful; see the notes after them.", "structure": {"cell": {"a": 4.44, "c": 5.245}, "sites": [["Na", "2d", "1/3", "2/3", 0.2812], ["Pd", "1a", 0, 0, 0], ["C", "2c", 0, 0, 0.3799]], "relaxed_in": "r²SCAN", "starting_structure": "a calculated one from the Materials Project"}, "values": {"refractive_index_at_long_wavelengths": 2.45, "electronic_permittivity": 6.13, "refractive_index_at_589_nm": 3.32, "refractive_index_at_589_nm_by_polarisation": {"across c": 2.86, "along c": 4.23}, "birefringence_at_long_wavelengths": 0.802, "birefringence_at_589_nm": 1.367, "abbe_number": null, "onset_of_direct_absorption_at_1_per_μm_eV": 1.93, "onset_above_band_gap_eV": 0.43, "onset_of_direct_absorption_at_10_per_μm_eV": 2.14, "direct_absorption_at_589_nm_per_μm": 7.8, "efficiency_of_an_ideal_solar_cell_0.5_μm_thick_by_direct_absorption_percent": 17.9}, "ground_state": {"method": "r²SCAN", "program": "dft", "energy_above_hull_meV_per_atom": 23, "magnetic_order": "none"}, "notes_on_the_results": {"notes": ["Every transition is moved up by 0.64 eV, which makes the least direct gap 1.73 eV, as in HSE06. The band gap in HSE06 is 1.50 eV, and without phonons nothing is absorbed between the two.", "The transition across r²SCAN's least direct gap, at L, is forbidden or nearly so: its Kane energy 2|p|²/m is under 0.01 eV. The first transition at that point whose mean Kane energy is 1 eV or more lies 0.21 eV higher.", "Some polarisation reaches 1 per μm at 1.91 eV, and at 2.10 eV all of them do, a spread of 0.20 eV. By axis, it is first reached at 2.10 eV across c and 1.91 eV along c.", "Up to 9 eV, the mean ε₂, smoothed, has peaks of 7.3 at 2.6 eV, 7.4 at 4.2 eV and 2.7 at 6.9 eV.", "Light of 589 nm lies above the direct gap, so the index there is the real part of a complex one, which we haven't tested and which can change fast with the wavelength. The mean index doesn't rise from 656 nm to 486, where it is 3.05 and 3.00, so it has no Abbe number.", "The mean indices, the absorption, its onsets and the efficiency are from n and k averaged over the three principal polarisations, whose permittivities are the eigenvalues of the complex tensor. The electronic permittivity is the mean of those eigenvalues in the static limit, and so needn't be the mean index squared. At 589 nm the three polarisations have indices of 2.86, 2.86 and 4.23, and coefficients 4πk/λ of 1.1, 1.1 and 21 per μm. Where the polarisations differ much, a real film or powder can be far from their mean, depending on its grains' size and orientation.", "Sunlight (AM1.5G) offers 29.0 mA/cm² above the band gap of 1.50 eV, of which a film 500 nm thick on a mirror, with no reflection at its front, absorbs 16.4 by direct transitions. With only the radiative loss of a perfect absorber with that gap, a film's efficiency would be 17.9%.", "Spin–orbit coupling, which is left out, narrows the band gap by 0.09 eV, and may move the onsets by as much."]}, "run_times": {"this_property": ["HSE06 single point with band energies (5 atoms, 144 k-points, bands at 1 k-point): 9 s on 16 vCPUs (AMD EPYC).", "r²SCAN single point with independent-particle optics, 2 runs (5 atoms, 243 k-points): 5 s (1 k-point for the optics, 13 empty bands) and 31 s (24 empty bands) on 4 vCPUs (AMD EPYC).", "Together these used 4.8 vCPU-minutes."]}}